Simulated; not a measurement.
{"formula": "Li7TaO6", "space_group": "R3", "property": "effective masses", "method": {"name": "r²SCAN without spin–orbit coupling or phonons, as the bare bands' conductivity masses, averaged over each edge's carriers at 300 K", "program": "The DFT code and BoltzTraP2 26.3.1", "known_error": "We have no test on bands as narrow as its electrons', whose masses depend strongly on the functional, and whose real carriers often hop as small polarons, while in our tests the holes' masses of nine semiconductors were 13% off HSE06's."}, "notes": ["A carrier's mass is the harmonic mean over directions.", "The distance to the next band is the least at one k-point, among the states within 0.1 eV of the edge.", "Spin–orbit coupling on its heavy atoms can change the masses markedly.", "Coordinates of k are in the reciprocal axes of the conventional cell.", "The remaining notes are on the crystal's structure and ground state.", "In a wide-gap oxide of Ti, V, Nb, Ta, Mo or W, the gap in r²SCAN is typically 0 to 15% below the measured edge of absorption, by our tests."], "structure": {"cell": {"a": 5.516, "c": 14.576}, "sites": [["Li", "3a", 0, 0, 0], ["Li", "9b", 0.0061, 0.3893, 0.4619], ["Li", "9b", 0.0161, 0.729, 0.5641], ["Ta", "3a", 0, 0, 0.3476], ["O", "9b", 0.0487, 0.6766, 0.095], ["O", "9b", 0.0556, 0.3538, 0.9322]], "relaxed_in": "r²SCAN", "starting_structure": "a calculated one from the Materials Project"}, "values": {"electron_mass_mₑ": 4.0, "electron_masses_by_direction_mₑ": {"in the ab plane": 2.9, "along c": 16}, "electron_density_of_states_mass_mₑ": 11, "effective_density_of_conduction_states_at_300_K_per_cm3": 9.2e+20, "conduction_bottom_at": "zone-boundary point k = (0.5, 0, 0.5)", "distance_to_the_next_conduction_band_eV": 0.04, "hole_mass_mₑ": 2.1, "hole_masses_by_direction_mₑ": {"in the ab plane": 5.7, "along c": 0.93}, "hole_density_of_states_mass_mₑ": 2.7, "effective_density_of_valence_states_at_300_K_per_cm3": 1.1e+20, "valence_top_at": "Γ", "distance_to_the_next_valence_band_eV": 0.07}, "ground_state": {"method": "r²SCAN", "program": "dft", "energy_above_hull_meV_per_atom": 35, "magnetic_order": "none"}, "run_times": {"this_property": ["r²SCAN single point with band energies (14 atoms, 4×4×4 k-mesh, bands at 74 k-points): 17 s on 4 vCPUs (Intel Xeon).", "r²SCAN single point with band energies, 4 runs (14 atoms, 4×4×4 k-mesh): from 10 s to 16 s (both of those: bands at 320 k-points) on 16 vCPUs (AMD EPYC), summing to 51 s.", "BoltzTraP2, band interpolation and Boltzmann transport (14 atoms, 8 bands, 592 irreducible k-points): 10 s on 4 vCPUs (AMD EPYC).", "Together these used 15 vCPU-minutes."]}}